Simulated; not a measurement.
{"formula": "Cs5RbCl6", "space_group": "C2/m", "property": "spin–orbit splittings at the band edges", "method": {"name": "r²SCAN with spin–orbit coupling", "program": "dft", "known_error": "In our tests on 11 semiconductors with no atom heavier than tellurium, r²SCAN's split-off energies were typically 5% under the measured ones (in Carrier and Wei, arXiv:cond-mat/0403409), while its gaps are usually too narrow, and its spin splittings have had only one test against measurement (Sakano et al., arXiv:1205.3005)."}, "notes": ["The bands, and so the gap, were made self-consistent with spin–orbit coupling, with no atom moved.", "The crystal has an inversion, which with time reversal keeps every level twofold, so no band's spins are split.", "Coordinates of k are in the reciprocal axes of the conventional cell.", "The remaining notes are on the crystal's structure and ground state.", "The gap of a halide in r²SCAN+rVV10 is typically 25 to 35% too narrow, by our tests."], "values": {"r²SCAN_gap_without_the_coupling_eV": 5.57, "r²SCAN_gap_with_the_coupling_eV": 5.51, "valence_top_at": "zone-boundary point k = (0, 1, 0)", "conduction_bottom_at": "Γ", "valence_spin_splitting_meV": 0, "valence_spin_splitting_coefficient_α_eV_Å": 0, "conduction_spin_splitting_meV": 0, "conduction_spin_splitting_coefficient_α_eV_Å": 0}, "structure": {"cell": {"a": 8.41, "b": 14.554, "c": 8.4, "beta": 109.49}, "sites": [["Cs", "2a", 0, 0, 0], ["Cs", "4g", 0, 0.3304, 0], ["Cs", "4h", 0, 0.1658, 0.5], ["Rb", "2d", 0, 0.5, 0.5], ["Cl", "4i", 0.2598, 0, 0.7464], ["Cl", "8j", 0.2423, 0.3385, 0.7432]], "relaxed_in": "r²SCAN+rVV10", "starting_structure": "a calculated one from the Alexandria database"}, "ground_state": {"method": "r²SCAN+rVV10", "program": "dft", "energy_above_hull_meV_per_atom": 36, "magnetic_order": "none"}, "notes_on_the_results": {"notes": ["Without the coupling, neither edge is a threefold level that lies clear of the other bands, so no split-off energy is given."]}, "run_times": {"this_property": ["r²SCAN single point (12 atoms, 3×3×3 k-mesh): 11 s on 4 vCPUs (Intel Xeon).", "r²SCAN single point (12 atoms, 100 k-points): 7 s on 16 vCPUs (AMD EPYC).", "r²SCAN single point with band energies, 2 runs (12 atoms, 3×3×3 k-mesh): 7 s (bands at 48 k-points) and 9 s (bands at 75 k-points) on 16 vCPUs (AMD EPYC).", "r²SCAN+SOC single point with band energies (12 atoms, 3×3×3 k-mesh, with a search for the band edges over many further k-points): 10 s on 16 vCPUs (AMD EPYC).", "Together these used 9.5 vCPU-minutes."]}}